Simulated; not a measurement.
{"formula": "CaLaPt2", "space_group": "Amm2", "property": "plasma frequency and Fermi velocity", "method": {"name": "r²SCAN", "program": "The DFT code and BoltzTraP2 26.3.1", "known_error": "In our tests on 28 metals, its plasma frequencies missed the measured ones by 13% in the median and were mostly too high, most of all in the magnets Fe and FeSn, at 1.7 and 2.6 times the measured."}, "notes": ["BoltzTraP2 interpolated the bands from 342 irreducible k-points. The sums over the Fermi surface are at 300 K, without spin–orbit coupling. The plasma frequency is Drude's, unscreened. All electrons are taken to have one mean free path λ, which isn't calculated. Correlations that make electrons heavier are left out."], "structure": {"cell": {"a": 4.428, "b": 3.989, "c": 10.883}, "sites": [["Ca", "2a", 0, 0, 0], ["La", "2b", 0.5, 0, 0.28], ["Pt", "2a", 0, 0, 0.7208], ["Pt", "2b", 0.5, 0, 0.5541]], "relaxed_in": "r²SCAN", "starting_structure": "a calculated one from the Alexandria database"}, "values": {"plasma_frequency_eV": 4.05, "rms_fermi_velocity_1e5_m_per_s": 5.62, "resistivity_times_mean_free_path_1e-16_ohm_m2": 17.8, "lowest_plasma_frequency_eV": 3.67, "highest_plasma_frequency_eV": 4.27, "resistivity_times_mean_free_path_along_best_axis_1e-16_ohm_m2": 16.0, "resistivity_times_mean_free_path_along_worst_axis_1e-16_ohm_m2": 20.8}, "ground_state": {"method": "r²SCAN", "program": "dft", "energy_above_hull_meV_per_atom": 0, "magnetic_order": "none"}, "notes_on_the_results": {"notes": ["The plasma frequency is 4.27 eV along a, 4.19 along b and 3.67 along c, with a root mean square of 4.05. On their own k-mesh, these sums have 0.48 states per eV and atom at the Fermi level.", "The resistivity times λ is 16.0 × 10⁻¹⁶ Ω m² along b, 17.2 along a and 20.8 along c, with a harmonic mean of 17.8."]}, "run_times": {"this_property": ["r²SCAN single point with band energies, 3 runs (4 atoms, 480 k-points): from 19 s (bands at 136 k-points) to 30 s (bands at 320 k-points) on 4 vCPUs (AMD EPYC), summing to 71 s.", "BoltzTraP2, band interpolation and Boltzmann transport, 2 runs (4 atoms, 3 bands): 5 s (136 irreducible k-points) and 5 s (342 irreducible k-points) on 4 vCPUs (AMD EPYC).", "Together these used 5.4 vCPU-minutes."]}}